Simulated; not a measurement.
{"formula": "Ca(NH3BH3)2(BH4)2", "space_group": "Aea2", "property": "electric field gradients and quadrupole couplings", "method": {"name": "r²SCAN+rVV10", "program": "dft", "known_error": "In our tests on 74 crystals, 83 quadrupole couplings of various elements lay typically 10% from the measured ones, and within 25% four times in five, though small ones can be far off."}, "notes": ["The gradients are for atoms at rest. Vzz is the tensor's principal value of largest size. A coupling is the size of eQVzz/h, for the isotope's tabulated quadrupole moment Q (Stone, IAEA, INDC(NDS)-0833, 2021). A site's number counts its element's sites in the structure's order.", "Our tests had no ²H, and no ¹⁴N in a molecule. Where water or a CH₃, NH₃ or NH₄ group turns, a measured coupling is an average, and can be far smaller.", "The remaining notes are on the crystal's structure and ground state.", "The gap in r²SCAN+rVV10 is typically 20 to 30% too narrow, by our tests."], "values": {"sites": {"Ca": {"Vzz_1e21_V_per_m2": 0.81, "asymmetry": 0.69, "isotope": "43Ca", "quadrupole_coupling_size_MHz": 0.796, "highest_NQR_line_MHz": 0.162}, "B1": {"Vzz_1e21_V_per_m2": 1.41, "asymmetry": 0.19, "Vzz_axis": "towards a neighbouring N", "isotope": "11B", "quadrupole_coupling_size_MHz": 1.39, "highest_NQR_line_MHz": 0.697}, "B2": {"Vzz_1e21_V_per_m2": 0.094, "asymmetry": 0.59, "Vzz_axis": "at 36° to the line to its nearest atom, an H", "isotope": "11B", "quadrupole_coupling_size_MHz": 0.093, "highest_NQR_line_MHz": 0.049}, "N": {"Vzz_1e21_V_per_m2": -2.55, "asymmetry": 0.18, "isotope": "14N", "quadrupole_coupling_size_MHz": 1.26, "highest_NQR_line_MHz": 1.0}, "H1": {"Vzz_1e21_V_per_m2": 3.17, "asymmetry": 0.02, "isotope": "2H", "quadrupole_coupling_size_MHz": 0.219, "highest_NQR_line_MHz": 0.165}, "H2": {"Vzz_1e21_V_per_m2": 1.71, "asymmetry": 0.12, "isotope": "2H", "quadrupole_coupling_size_MHz": 0.118, "highest_NQR_line_MHz": 0.092}, "H3": {"Vzz_1e21_V_per_m2": 3.26, "asymmetry": 0.02, "isotope": "2H", "quadrupole_coupling_size_MHz": 0.225, "highest_NQR_line_MHz": 0.17}, "H4": {"Vzz_1e21_V_per_m2": 3.35, "asymmetry": 0.02, "isotope": "2H", "quadrupole_coupling_size_MHz": 0.231, "highest_NQR_line_MHz": 0.175}, "H5": {"Vzz_1e21_V_per_m2": 1.79, "asymmetry": 0.12, "isotope": "2H", "quadrupole_coupling_size_MHz": 0.123, "highest_NQR_line_MHz": 0.096}, "H6": {"Vzz_1e21_V_per_m2": 1.76, "asymmetry": 0.12, "isotope": "2H", "quadrupole_coupling_size_MHz": 0.121, "highest_NQR_line_MHz": 0.095}, "H7": {"Vzz_1e21_V_per_m2": 1.85, "asymmetry": 0.05, "isotope": "2H", "quadrupole_coupling_size_MHz": 0.128, "highest_NQR_line_MHz": 0.098}, "H8": {"Vzz_1e21_V_per_m2": 1.8, "asymmetry": 0.17, "isotope": "2H", "quadrupole_coupling_size_MHz": 0.124, "highest_NQR_line_MHz": 0.098}, "H9": {"Vzz_1e21_V_per_m2": 1.75, "asymmetry": 0.09, "isotope": "2H", "quadrupole_coupling_size_MHz": 0.121, "highest_NQR_line_MHz": 0.093}, "H10": {"Vzz_1e21_V_per_m2": 1.79, "asymmetry": 0.12, "isotope": "2H", "quadrupole_coupling_size_MHz": 0.123, "highest_NQR_line_MHz": 0.096}}}, "structure": {"cell": {"a": 8.055, "b": 12.966, "c": 8.037}, "sites": [["Ca", "4a", 0, 0, 0.004], ["B", "8b", 0.062, 0.2144, 0.0766], ["B", "8b", 0.2266, 0.492, 0.2319], ["N", "8b", 0.0008, 0.1822, 0.4925], ["H", "8b", 0.0685, 0.1952, 0.3868], ["H", "8b", 0.0599, 0.3334, 0.6244], ["H", "8b", 0.0727, 0.1394, 0.5712], ["H", "8b", 0.0958, 0.364, 0.9582], ["H", "8b", 0.1308, 0.0108, 0.2729], ["H", "8b", 0.1392, 0.1658, 0.9726], ["H", "8b", 0.1535, 0.2357, 0.1912], ["H", "8b", 0.1414, 0.0662, 0.7684], ["H", "8b", 0.1792, 0.4136, 0.3029], ["H", "8b", 0.2147, 0.4789, 0.0819]], "relaxed_in": "r²SCAN+rVV10", "starting_structure": "a calculated one from the Open Quantum Materials Database"}, "ground_state": {"method": "r²SCAN+rVV10", "program": "dft", "energy_above_hull_meV_per_atom": 21, "magnetic_order": "none"}, "notes_on_the_results": {"notes": ["By Löwdin's projections, B1's p orbital along the axis of Vzz holds 0.63 electrons, and the two across it 0.95 each on average; B2's p orbital along the axis of Vzz holds 0.94 electrons, and the two across it 0.93 each on average. These counts move charge from anions to cations, so they compare only between sites with like neighbours, and to about 0.03 electron. In our tests such counts followed large changes of a gradient, but not always those of about 10%."]}, "run_times": {"this_property": ["r²SCAN+rVV10 single point with electric field gradients (54 atoms, 90 k-points): 17 s on 16 vCPUs (Intel Xeon).", "r²SCAN+rVV10 single point (54 atoms, 90 k-points): 38 s on 16 vCPUs (Intel Xeon).", "Together these used 15 vCPU-minutes."]}}